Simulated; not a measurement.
{"formula": "Cu2GeSe3", "space_group": "Cc", "property": "point defect", "of": {"defect": "Se vacancy", "site": ["Se", "4a", 0.3931, 0.4151, 0.1281]}, "method": {"name": "HSE06 supercell at one k-point, with the atoms held where r²SCAN left them after a search in PBEsol, and corrected for its size", "program": "VASP 6.6.1, with our DFT code for the band gap and the permittivities, and pydefect 0.10.1 for the correction", "known_error": "Seven anion vacancies' levels were 0.5 eV from measured ones on average; those tests had no host whose gap r²SCAN closes."}, "notes": ["VASP then ran HSE06 on one of the defect's structures and on the perfect cell, with the atoms held. Those are the states that were stable in r²SCAN or might become so, and the hybrid hasn't tested any other charge. The valence-band top is the perfect cell's highest level, moved by r²SCAN's step from its k-point to the true top, and the gap of 0.5 eV is HSE06's by our DFT code.", "The remaining notes are on the crystal's structure and ground state.", "r²SCAN puts Cu's and Ag's filled d levels too high, so such a compound's gap is typically 0.6 to 1.1 eV too narrow, and can close."], "caution": "Some of these results are doubtful; see the notes after them.", "structure": {"cell": {"a": 6.784, "b": 11.822, "c": 6.826, "beta": 109.16}, "sites": [["Cu", "4a", 0, 0.0842, 0], ["Cu", "4a", 0.0117, 0.2521, 0.5025], ["Ge", "4a", 0.0228, 0.4129, 0.0196], ["Se", "4a", 0.3798, 0.0847, 0.1314], ["Se", "4a", 0.3851, 0.2498, 0.6321], ["Se", "4a", 0.3931, 0.4151, 0.1281]], "relaxed_in": "r²SCAN", "starting_structure": "a measured one from the Crystallography Open Database"}, "values": {"host_band_gap_eV": 0.46, "stable_charges": [0], "further_charges_may_be_stable": true, "transition_levels": []}, "ground_state": {"method": "r²SCAN", "program": "our DFT code", "energy_above_hull_meV_per_atom": 12, "magnetic_order": "none"}, "notes_on_the_results": {"notes": ["Charges from +2 to 0 were calculated, in a supercell of 48 atoms whose images lie 10.4 Å apart. There, at one mean-value k-point, away from Γ, VASP relaxed eight defect structures with PBEsol, and then, with r²SCAN, the best at each charge that the defect held. A relaxation stops, often at its first step in the second functional, once it is predicted to gain under 4 meV more in the first or 8 meV in the second, and that gain is counted. One that runs out of steps may have up to 50 meV left. The size correction (after Kumagai and Oba) uses a static permittivity of 14.4 to 19.3 by axis, from our DFT code's perturbation theory with r²SCAN. That functional gives this crystal a direct gap of only 0.12 eV, so the permittivity is a rough one, from a coarse k-mesh that avoids the points of high symmetry. Of three sites it is on the one that is lowest at a charge of +2, by 0.01 and 0.09 eV in PBEsol. Its other charges were started only there, and on another site its levels may differ.", "The defect is neutral at every Fermi level, with no level found in the gap. No positive state was found to be stable in the gap. No negative state was found to be stable in the gap.", "Counting from the valence-band top, the study from r²SCAN's energies, in the same gap, has no level in the gap.", "At a charge of 0, its nearest Ge (at first 2.37 Å away) moves about 0.5 Å inwards, and its 3 nearest Cu (at first 2.39 Å away) move about 0.55 Å outwards.", "No run was made at a negative charge, since the search stops where PBEsol shows no level of the defect's own for more electrons, so such a state isn't ruled out."]}, "run_times": {"this_property": ["Our DFT code, r²SCAN single point (12 atoms, 36 k-points): 11 s on 4 vCPUs (Intel Xeon 6975P-C).", "Our DFT code, HSE06 single point with band energies, 2 runs (12 atoms, 4×4×4 k-mesh): 3.0 min (bands at 4 k-points) and 3.8 min (bands at 5 k-points) on 16 vCPUs (AMD EPYC).", "Our DFT code, HSE06 single point (12 atoms, 4×4×4 k-mesh): 2.2 min on 16 vCPUs (AMD EPYC).", "Our DFT code, r²SCAN single point with band energies (12 atoms, 80 k-points, bands at 4 k-points): 23 s on 4 vCPUs (AMD EPYC).", "Our DFT code, r²SCAN DFPT permittivity and Born charges with their ground state (12 atoms, 36 k-points): 4.6 min on 16 vCPUs (AMD EPYC).", "Our DFT code, r²SCAN DFPT Γ-point phonons with their ground state (12 atoms, 36 k-points): 34 min on 16 vCPUs (AMD EPYC).", "pydefect, finite-size charge corrections, 5 runs: 2 to 3 s each on 4 vCPUs (AMD EPYC), summing to 13 s.", "Its runs, timed or not, include those on the perfect crystal, and the semilocal search for the defect's structures."]}}